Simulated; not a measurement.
{"fragment": "Si2H6", "formula": "Si2H6", "covered_by": "Si*, 10 in the cell, or 9.9 a nm²", "face": "Rh(111)", "about": "Part of a network of reactions for the thermal atomic layer deposition of Rh on itself. The slab was cut from the crystal at rev-vdW-DF2's lattice (a = 3.811 Å), and is 6.6 Å thick, with its lowest 50% of atoms held. In rev-vdW-DF2's tests of this slab with Cl, CO and an adatom, a finer k-mesh than the energies' moved an energy of adsorption by up to 0.01 eV (0.6%), a wider cell (where the site was the same) by 0.04 eV (2.1%), and more held layers by 0.06 eV (3.0%), where the percentages are of those energies' mean size. The clean slab has no moment in rev-vdW-DF2, but r²SCAN+rVV10 has a magnetic state that is 3 meV an atom lower, which isn't used.", "method": "Plane-wave PAW DFT in our DFT code. rev-vdW-DF2 made the structures and vibrations, from starts that learned potentials proposed, and r²SCAN+rVV10, optB88-vdW and RPBE are single points on those structures. optB88-vdW is close kin to rev-vdW-DF2, so their agreement shows little. RPBE has no dispersion, so it binds large fragments too weakly, to the slab and to each other. A star marks what is adsorbed. Energies are electronic, with no zero-point energy unless they say so. PET-MAD ran with D3 dispersion. The slab is Rh64, with its lowest 32 atoms held, in a cell of 1.01 nm² by 27.5 Å, with a dipole correction. Its k-mesh is 2×2 shifted for structures and 3×3 shifted for energies, which are extrapolated from a Gaussian smearing of 0.2 eV. Each energy had a search for lower electronic states. rev-vdW-DF2's also tested for a magnet, and the other methods have spin only where it found one. In a bond or a structure the slab's atoms are marked (s) and the layer's (l), and z is from the slab's highest atom under the layer alone. Atoms count as bonded within 1.22 times the sum of their covalent radii plus 0.1 Å, and hollows of different stacking aren't told apart. Wavenumbers are with the slab held still, so by the reduced mass the stretch of a bond to one of its atoms is too low, by up to about half where that atom is much the lighter. The layer is held still too, so the stretch of a heavy atom's bond to one of its light atoms can be several times too low. The layer serves as the surface. Its atoms stay near their places in the lowest arrangement found in which all touch the slab, and none of the slab's moves by over about 1.8 Å. Each energy is taken against that layer alone. Whatever the equation names is added to the whole layer. Whether such a layer would form, or last at a process's temperature, isn't tested here.", "the_layer_alone_in_rev-vdW-DF2": {"copies_by_their_bonds": {"Si to 3 Rh": 10}, "contacts_of_bonding_length_between_copies": {"Si–Si": 10}}, "known_errors": ["Against 9 binding energies of H, O and small molecules on Ru, Rh and Ir, derived from measurements, the mean absolute error was 0.33 eV (29% of the mean size) in rev-vdW-DF2, 0.49 (43%) in r²SCAN+rVV10, 0.33 (29%) in optB88-vdW and 0.29 (25%) in RPBE. In rev-vdW-DF2, all of them were too strong. RPBE's error is mostly that of NH₃ and two alkanes, which it binds too weakly or not at all. In rev-vdW-DF2, 7 differences between them of over 0.2 eV (0.61 on average) were 25% off, and 100% had the right sign. So rev-vdW-DF2 missed our pass mark (0.2 eV and 25%, with differences under 50% off and 85% right in sign). Trends between faces are barely tested. No measured case had a halogen, a precursor or a large ligand, or was on Mo or a compound.", "That check is of clean faces. Among spectators only two values were checked, water's binding among O on Ru and CO's barrier to burning among O on Rh (with 0.44 of a layer, against the measured 0.5), and the mean absolute error was 0.18 eV (20% of the mean size) in rev-vdW-DF2, 0.33 (37%) in r²SCAN+rVV10, 0.18 (21%) in optB88-vdW and 0.27 (30%) in RPBE. These are too few for a pass.", "A lower arrangement may exist. A fragment that is no step's reactant has seldom had such a start.", "Of 161 random states and tops on covered faces, a search twice as long from another seed found one lower by over 0.1 eV for 29 (18%), by 1.12 eV at most, and only a higher one for 25. It found one for 1 of the 2 that had none.", "In 14 random cases with no spin in the narrower cells, VASP's r²SCAN+rVV10 gave the saddles' heights over their two ends within 0.008 eV of this program's on average (1.0% of their mean size), and 0.04 eV at worst."], "search": "The learned potential PET-MAD relaxed 40 starts, and then 16 changes to the lowest. The starts brought the free molecule down onto the layer, so a lower form may lie behind a barrier. Another learned potential relaxed the lowest again, with more starts. DFT relaxed 5 of the proposed structures.", "reaction": "Si2H6(g) → Si2H6*", "its_energy_eV": {"covered": {"rev-vdW-DF2": -0.38, "r²SCAN+rVV10": -0.39, "optB88-vdW": -0.46, "RPBE": 0.22, "range": "0.68 eV, 188% of their mean size (0.08 eV without RPBE)", "signs": "differ, but only by RPBE's"}}, "in_rev-vdW-DF2": {"bonded": "no bond to the slab", "bonds_to_the_slab_Å": "none, and the nearest contact is 3.15 Å", "own_bonds_Å": {"Si1–H2": 1.5, "Si1–H3": 1.5, "Si1–H4": 1.5, "Si1–Si5": 2.35, "Si5–H6": 1.5, "Si5–H7": 1.5, "Si5–H8": 1.49}, "bader_charge_e": -0.04, "bader_charges_e": {"Si1": 1.93, "H2": -0.65, "H3": -0.66, "H4": -0.64, "Si5": 1.94, "H6": -0.64, "H7": -0.66, "H8": -0.65}, "work_function_eV": {"the_layer_alone": 5.16, "with_it": 5.06}, "wavenumbers_cm-1": "32 38 53 57 77 115 172 358 364 415 595 601 794 874 892 899 913 914 2122 2132 2138 2143 2149 2155", "structure_Å": "Si1 0.00 0.00 4.79; H2 -1.39 0.54 4.73; H3 0.67 0.26 3.48; H4 0.76 0.74 5.85; Si5 -0.01 -2.30 5.29; H6 -0.72 -2.53 6.58; H7 -0.71 -3.08 4.22; H8 1.39 -2.81 5.40"}, "notes": ["On the clean face it relaxed to 2 SiH* + 4 H*."], "run_times": ["a search for a fragment's layers with the learned potential PET-MAD (84 atoms): 1,274 s on 16 vCPUs (AMD EPYC).", "anneals by molecular dynamics, and relaxations with a learned potential, and not DFT (74 atoms): 108 s on one shared H100.", "relaxations with a learned potential, and not DFT, 2 runs (74 to 82 atoms): 1 to 8 s each on one shared H100.", "rev-vdW-DF2 relaxation of a slab in our DFT code, 9 runs (74 to 82 atoms): 38 to 336 s each on 16 vCPUs (AMD EPYC, Intel Xeon).", "rev-vdW-DF2 single point on a slab in our DFT code, with a search for lower electronic states, 4 runs (74 to 82 atoms): 79 to 472 s each on 16 vCPUs (AMD EPYC, Intel Xeon).", "a search for a fragment's poses with the learned potential PET-MAD (82 atoms): 377 s on 16 vCPUs (AMD EPYC).", "r²SCAN+rVV10 single point on a slab in our DFT code, with a search for lower electronic states, 2 runs (74 to 82 atoms): 169 to 537 s each on 16 vCPUs (AMD EPYC, Intel Xeon).", "optB88-vdW single point on a slab in our DFT code, with a search for lower electronic states, 2 runs (74 to 82 atoms): 71 to 131 s each on 16 vCPUs (Intel Xeon).", "RPBE single point on a slab in our DFT code, with a search for lower electronic states, 2 runs (74 to 82 atoms): 44 to 51 s each on 16 vCPUs (AMD EPYC).", "rev-vdW-DF2 force constants of an adsorbate by finite differences in our DFT code, 2 runs (82 atoms): 452 to 913 s each on 16 vCPUs (AMD EPYC, Intel Xeon)."]}